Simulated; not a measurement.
{"reaction": "MoCl5(py) → MoCl5 + pyridine", "what": "Loss of py from pentachloro(pyridine)molybdenum as a neutral molecule, in the gas", "ligands": {"py": "pyridine"}, "about": "Each species is calculated as one uncharged molecule in vacuum, in its lowest form found, whatever its form in a real solid, liquid or vapour. Molecules are chosen to fill series, and some have never been made.", "series": ["Loss of py from MCl5(py) as a neutral molecule, in the gas", "Loss of L from MoCl5L as a neutral molecule, in the gas"], "method": {"program": "Our DFT code, in Gaussian basis sets, with all electrons and scalar relativity (X2C).", "structures": "Shapes, conformers and spins were searched with the learned potential OrbMol-v2. The lowest few of each spin were then relaxed in PBE0-D3(BJ), which also gave the harmonic vibrations. That used x2c-TZVPPall on C and H, and the energies' basis on other atoms.", "energies": "Single points on those structures, each with a search for lower electronic states, in x2c-TZVPPall (quadruple zeta from K on) with added diffuse functions, and with no counterpoise correction. Open shells are unrestricted, and so is a singlet where that lowers it. Each species has the spin that is lowest in ωB97M-V, which is the main method. ωB97M(2) is a double hybrid. Its second-order term can fail badly for a partly filled d shell, above all in the first row.", "CCSD(T)": "On restricted Hartree–Fock orbitals, in x2c-TZVPPall, plus MP2's change on going to x2c-QZVPPall with added diffuse functions. Hf to Hg instead have cc-pwCVTZ-PP and cc-pwCVQZ-PP, with core potentials. The valence is correlated, with any shells just under it, and the rest is frozen. It isn't extrapolated to a complete basis.", "ωB97M-V in PySCF": "A repeat in a second code, PySCF, on the same structures, in def2-TZVPPD, which has core potentials beyond Kr and otherwise no relativity.", "thermal_terms": "An ideal gas at 1 bar, of rigid rotors with PBE0-D3(BJ)'s unscaled harmonic vibrations. The entropy of modes under about 100 cm⁻¹ is damped by Grimme's formula. Only one conformer counts, so entropies and free energies of floppy molecules are rough. All the methods share these terms, and the spin–orbit shift.", "charges_and_bond_orders": "Intrinsic charges and spin populations come from our DFT code's own form of intrinsic atomic orbitals, and bond orders are Wiberg–Mayer indices in similar orbitals.", "spin_orbit_coupling": "Its shift is that of self-consistent two-component PBE0, in a triple-zeta basis with spin–orbit core potentials on heavy atoms. A light degenerate radical has its first-order lowering instead, and a free F, Cl or Br atom has its hydride's shift plus that lowering (an atom's from our DFT code's built-in PBE atom)."}, "check_against_measurements": "On 25 measured binding enthalpies of neutral ligands (mostly CO on transition metals, and amines and ethers on group 13), ωB97M-V is off by a mean of 13 kJ/mol (12%), and misses the marks that were set beforehand. Its changes between like molecules are 52% off, and 23 of the 27 clear ones have the right sign. The other methods' mean errors are PBE0-D3(BJ) 14% (a miss), r²SCAN-D4 17% (a miss), ωB97M(2) 27% (a miss), CCSD(T) 9.9% on 18. CCSD(T)'s leaves out 2 cases with a free Cu atom or opposed spins, withheld by a rule made after this check showed that such values can be far off.", "check_of_the_search": "Of 139 random reactions that were searched again, with 2.5 times the effort and other random starts, 0 of 263 species and 2 of 32 saddles came out over 4 kJ/mol lower. The largest fall in a barrier was 41 kJ/mol (13%). The reaction enthalpies moved by a mean of 0.1 kJ/mol (0.04%). That leaves out 1 whose repeat hadn't ended.", "products_less_reactants": {"enthalpy_at_298_K_kJ_per_mol": {"ωB97M-V": 106.2, "PBE0-D3(BJ)": 106.4, "r²SCAN-D4": 104.9, "ωB97M(2)": 115.7, "CCSD(T)": 113.2, "ωB97M-V in PySCF": 109.3}, "agreement": "The 6 values agree on its sign. They span 11 kJ/mol, or 10% of ωB97M-V's.", "its_parts_kJ_per_mol": {"ωB97M-V electronic energy": 114.1, "spin–orbit shift": -0.7, "PBE0-D3(BJ) zero-point energy": -6.8, "heating to 298 K": -0.3}, "PBE0-D3(BJ)_entropy_at_298_K_J_per_mol_K": 170, "ωB97M-V_Gibbs_energy_at_1_bar_kJ_per_mol": {"298 K": 56, "500 K": 20, "700 K": -15}, "D3(BJ)_dispersion's_part_of_PBE0's_value_kJ_per_mol": 27.0}, "the_broken_bond_in_PBE0-D3(BJ)": {"ligand": "py", "distances_Å": {"Mo–N": 2.295}, "bond_order": 0.34, "relaxed_force_constant_N_per_m": 110, "ligand's_intrinsic_charge_e": 0.22, "ligand's_Bader_charge_e": 0.15, "electronic_energy_to_part_the_unrelaxed_fragments_kJ_per_mol": 162, "their_relaxation_afterwards_kJ_per_mol": {"the rest": -46, "the ligand": -2}}, "ceilings_on_the_rate": {"method": "A rough ceiling, as no path was searched: the equilibrium constant, times the rate at which the two products would rejoin if every collision of hard spheres 5 Å across did so, and at most kT/h. A barrier to rejoining, a change of spin or the need to line up makes the real rate lower, perhaps by powers of ten. It's the forward rate alone, in the high-pressure limit, so a small molecule at a reactor's pressure can be far slower, and a surface far faster. The rates aren't checked against measurements, and an error of 10 kJ/mol changes one 8-fold at 300 °C. The methods share their entropies, whose error can be tenfold too, and isn't in the spread.", "200 °C": {"log10_of_the_rate_per_s": {"ωB97M-V": 7.0, "PBE0-D3(BJ)": 6.9, "r²SCAN-D4": 7.1, "ωB97M(2)": 5.9, "CCSD(T)": 6.2}, "spread_across_methods_in_powers_of_ten": 1.2, "in_ωB97M-V": {"set_by": "the products' parting", "ΔH_kJ_per_mol": 104, "log10_of_the_prefactor_of_exp(−ΔH/RT)_per_s": 18.5}}, "300 °C": {"log10_of_the_rate_per_s": {"ωB97M-V": 9.0, "PBE0-D3(BJ)": 9.0, "r²SCAN-D4": 9.1, "ωB97M(2)": 8.1, "CCSD(T)": 8.4}, "spread_across_methods_in_powers_of_ten": 1.0, "in_ωB97M-V": {"set_by": "the products' parting", "ΔH_kJ_per_mol": 103, "log10_of_the_prefactor_of_exp(−ΔH/RT)_per_s": 18.4}}, "400 °C": {"log10_of_the_rate_per_s": {"ωB97M-V": 10.4, "PBE0-D3(BJ)": 10.4, "r²SCAN-D4": 10.5, "ωB97M(2)": 9.7, "CCSD(T)": 9.9}, "spread_across_methods_in_powers_of_ten": 0.8, "in_ωB97M-V": {"set_by": "the products' parting", "ΔH_kJ_per_mol": 102, "log10_of_the_prefactor_of_exp(−ΔH/RT)_per_s": 18.3}}}, "species": [{"species": "MoCl5(py)", "name": "pentachloro(pyridine)molybdenum", "formula": "C5H5Cl5MoN", "spin": "doublet", "⟨S²⟩_in_ωB97M-V": 0.757, "starts_relaxed": {"by the learned potential": 40, "by DFT, until clearly higher": 1}, "in_PBE0-D3(BJ)": {"bonds_to_the_centre": [{"ligand": "Cl", "count": 2, "distances_Å": {"Mo–Cl": 2.272}, "bond_order": 0.94, "relaxed_force_constant_N_per_m": 204, "ligand's_intrinsic_charge_e": -0.26}, {"ligand": "Cl", "count": 2, "distances_Å": {"Mo–Cl": 2.319}, "bond_order": 0.81, "relaxed_force_constant_N_per_m": 182, "ligand's_intrinsic_charge_e": -0.36}, {"ligand": "Cl", "count": 1, "distances_Å": {"Mo–Cl": 2.251}, "bond_order": 0.99, "relaxed_force_constant_N_per_m": 246, "ligand's_intrinsic_charge_e": -0.25}, {"ligand": "py", "count": 1, "distances_Å": {"Mo–N": 2.295}, "bond_order": 0.34, "relaxed_force_constant_N_per_m": 110, "ligand's_intrinsic_charge_e": 0.22}], "angles_degrees": {"Cl–Mo–Cl": [90, 91, 100, 161, 179], "Cl–Mo–N": [80, 89, 180]}, "centre's_charge_e": {"intrinsic": 1.25, "Bader": 2.18}, "centre's_intrinsic_spin_population": 0.9, "dipole_moment_D": 7.14, "highest_filled_level_eV": -7.21, "orbital_gap_eV": 2.5, "zero_point_energy_kJ_per_mol": 258.7, "entropy_at_298_K_J_per_mol_K": 512, "strongest_harmonic_infrared_bands_[cm⁻¹,km/mol]": [[373, 191], [391, 198], [406, 119], [712, 47], [1494, 35]], "atoms_Å": "Mo 0.000 0.000 0.000; Cl -1.705 -0.394 1.449; Cl -0.398 2.278 0.168; Cl 1.707 0.164 1.458; Cl 0.358 -2.282 -0.203; Cl 1.121 0.338 -1.947; C -2.054 0.857 -2.283; C -3.095 0.797 -3.187; C -3.838 -0.368 -3.277; C -3.510 -1.430 -2.453; C -2.459 -1.290 -1.568; N -1.741 -0.167 -1.486; H -1.448 1.747 -2.179; H -3.311 1.656 -3.808; H -4.659 -0.446 -3.979; H -4.057 -2.362 -2.484; H -2.168 -2.093 -0.906"}}, {"species": "MoCl5", "name": "molybdenum pentachloride", "formula": "Cl5Mo", "spin": "doublet", "⟨S²⟩_in_ωB97M-V": 0.757, "starts_relaxed": {"by the learned potential": 16, "by DFT, until clearly higher": 6}, "in_PBE0-D3(BJ)": {"bonds_to_the_centre": [{"ligand": "Cl", "count": 2, "distances_Å": {"Mo–Cl": 2.229}, "bond_order": 1.02, "relaxed_force_constant_N_per_m": 234, "ligand's_intrinsic_charge_e": -0.21}, {"ligand": "Cl", "count": 2, "distances_Å": {"Mo–Cl": 2.291}, "bond_order": 0.89, "relaxed_force_constant_N_per_m": 210, "ligand's_intrinsic_charge_e": -0.31}, {"ligand": "Cl", "count": 1, "distances_Å": {"Mo–Cl": 2.205}, "bond_order": 1.07, "relaxed_force_constant_N_per_m": 226, "ligand's_intrinsic_charge_e": -0.17}], "angles_degrees": {"Cl–Mo–Cl": [89, 93, 119, 121, 174]}, "centre's_charge_e": {"intrinsic": 1.2, "Bader": 2.09}, "centre's_intrinsic_spin_population": 0.89, "dipole_moment_D": 0.82, "highest_filled_level_eV": -7.73, "orbital_gap_eV": 2.44, "zero_point_energy_kJ_per_mol": 17.7, "entropy_at_298_K_J_per_mol_K": 401, "strongest_harmonic_infrared_bands_[cm⁻¹,km/mol]": [[151, 13], [180, 4], [396, 198], [429, 148], [452, 115]], "atoms_Å": "Mo 0.000 0.000 0.000; Cl -1.721 0.029 -1.417; Cl -1.262 -1.284 1.418; Cl 0.102 1.559 1.590; Cl 1.571 -1.539 -0.168; Cl 1.106 1.438 -1.401"}}, {"species": "pyridine", "name": "pyridine", "formula": "C5H5N", "smiles": "c1ccncc1", "spin": "singlet"}], "run_times": ["search over shapes, conformers and spins, with the learned potential OrbMol-v2, 3 runs (6 to 17 atoms): 12 to 74 s each on 4 vCPUs (AMD EPYC).", "PBE0-D3(BJ) relaxations and vibrations, in our DFT code (17 atoms): 1,756 s on 8 vCPUs (AMD EPYC).", "single points in four functionals, with PBE0's charges and bond orders, in our DFT code (17 atoms): 544 s on 8 vCPUs (AMD EPYC).", "PBE0-D3(BJ) relaxations and vibrations, in our DFT code, 2 runs (6 to 11 atoms): 23 to 1,957 s each on 4 vCPUs (AMD EPYC).", "single points in four functionals, with PBE0's charges and bond orders, in our DFT code, 2 runs (6 to 11 atoms): 44 to 144 s each on 4 vCPUs (AMD EPYC).", "PBE0 single points without and with spin–orbit coupling, in our DFT code (17 atoms): 221 s on 8 vCPUs (AMD EPYC).", "CCSD(T) in a triple-zeta basis, and MP2 in a quadruple-zeta one, in our DFT code (17 atoms): 376 s on one H100.", "PBE0 single points without and with spin–orbit coupling, in our DFT code, 2 runs (6 to 11 atoms): 5 to 94 s each on 4 vCPUs (AMD EPYC).", "CCSD(T) in a triple-zeta basis, and MP2 in a quadruple-zeta one, in our DFT code, 2 runs (6 to 11 atoms): 17 to 484 s each on 16 vCPUs (AMD EPYC).", "PBE0-D3(BJ) single points of the two unrelaxed fragments, in our DFT code (6 atoms): 14 s on 8 vCPUs (AMD EPYC)."]}